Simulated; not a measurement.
{"material": "amorphous Si₇₄Ba₂₆ oxide", "nominal_atomic_percent": {"Ba": 9.49, "O": 63.5, "Si": 27.01}, "how_its_cells_were_made": "The learned potential PET-MAD-S 1.6 cooled 6 melts of about 100 atoms (starting temperature 3900 to 4400 K) at 85 to 96 K/ps, with its pressure corrected to DFT's, to 45% of their starting temperature, and then to 300 K in a few ps. VASP, in r²SCAN+rVV10 without spin, then relaxed each glass's atoms and volume at 0 K. Springs kept the hot anions from pairing. So fast a quench leaves more disorder than a real glass has, and the composition may really crystallise or unmix.", "cell": "Number 1 of 6. One cell's values scatter about the glass's.", "atoms_in_the_cell": {"Ba": 9, "O": 63, "Si": 27}, "structure": {"method": "A learned potential's quench, last relaxed in r²SCAN+rVV10 by our DFT code.", "cubic_cell_side_angstrom": 11.491, "positions_angstrom": {"Ba": [[7.96, 6.16, 5.72], [10.1, 0.06, 10.75], [9.28, 6.75, 0.78], [8.77, 0.46, 4.24], [2.36, 0.42, 10.18], [1.0, 4.75, 9.97], [3.75, 6.84, 7.27], [5.17, 2.17, 7.6], [4.39, 1.05, 3.45]], "O": [[7.67, 2.27, 0.14], [3.05, 2.75, 10.91], [0.42, 10.47, 9.12], [2.84, 1.35, 7.83], [8.94, 11.41, 8.26], [6.23, 9.2, 9.68], [5.18, 1.61, 0.78], [11.01, 5.12, 5.21], [9.6, 6.59, 3.52], [2.62, 6.89, 9.66], [6.41, 7.6, 3.74], [1.52, 1.43, 2.65], [9.29, 8.84, 8.84], [8.11, 9.57, 6.57], [3.71, 9.24, 9.05], [6.09, 7.85, 6.48], [7.51, 1.28, 6.43], [4.66, 6.33, 2.34], [4.72, 4.24, 0.82], [6.99, 1.29, 2.64], [0.51, 3.64, 7.32], [11.47, 0.37, 4.07], [3.47, 4.12, 3.11], [0.82, 6.06, 3.17], [5.02, 9.6, 2.68], [5.9, 5.16, 8.13], [0.85, 10.44, 1.6], [9.69, 2.37, 7.44], [2.56, 4.45, 5.57], [10.23, 7.01, 7.21], [2.32, 1.22, 5.24], [7.22, 11.22, 0.52], [1.19, 5.9, 6.83], [8.14, 6.49, 8.39], [6.53, 6.64, 10.41], [0.6, 3.06, 4.75], [4.87, 0.12, 9.58], [4.44, 8.04, 11.25], [10.66, 9.97, 6.84], [4.76, 2.97, 5.15], [0.53, 7.68, 1.15], [2.66, 8.58, 2.17], [10.44, 0.75, 1.7], [6.86, 8.53, 0.67], [10.36, 6.58, 9.91], [11.35, 5.21, 0.78], [1.02, 8.31, 7.55], [0.08, 7.63, 5.09], [0.02, 2.13, 9.43], [7.66, 1.99, 9.02], [6.31, 10.03, 4.9], [0.34, 1.09, 6.91], [5.6, 10.32, 7.41], [7.79, 4.46, 10.02], [4.87, 5.59, 4.85], [2.96, 10.55, 3.98], [2.43, 5.64, 1.13], [7.69, 9.78, 2.72], [1.85, 10.56, 6.81], [5.61, 3.05, 10.18], [9.28, 9.47, 0.58], [3.87, 7.96, 4.35], [2.12, 9.19, 11.17]], "Si": [[3.14, 8.25, 10.27], [0.26, 7.2, 6.65], [3.52, 9.26, 3.36], [9.26, 9.93, 7.64], [7.82, 9.8, 1.06], [4.53, 2.89, 11.4], [0.88, 4.38, 5.88], [1.92, 0.69, 6.73], [11.04, 6.37, 4.15], [0.9, 6.09, 1.56], [1.09, 1.63, 4.26], [6.37, 9.23, 3.49], [7.23, 2.96, 10.23], [3.89, 4.21, 4.7], [3.78, 5.07, 1.82], [0.62, 9.9, 7.66], [4.94, 6.86, 3.83], [6.48, 9.38, 6.42], [5.1, 10.18, 8.97], [8.43, 1.39, 7.7], [1.49, 9.0, 1.17], [6.78, 1.22, 1.07], [0.29, 0.3, 2.4], [5.99, 8.1, 10.86], [9.58, 7.22, 8.71], [11.28, 2.29, 7.86], [6.97, 5.65, 9.18]]}}, "density": {"method": "The volume that VASP's r²SCAN+rVV10 gave after the learned potential's quench.", "known_error": "It was 4% from the measured density (root mean square) in 45 oxide glasses and dense films.", "g_per_cm3": 3.29}, "thermal_conductivity": {"method": "Calculated by the harmonic theory of Allen and Feldman, in r²SCAN+rVV10 without spin, by our plane-wave PAW DFT code. That relaxed the cell's atoms again at its volume, to 0.003 eV/Å, and found its force constants by perturbation theory, at 500 eV and Γ. They were interpolated to 4×4×4 wavevectors, with the long-ranged forces of the Born charges. A mode's diffusivity sums its couplings to the others by the heat flux, and we gave that sum's delta function a Gaussian's standard deviation of 1.4 meV, which is four spacings of the lower half of the modes. The modes have Bose–Einstein statistics, and the structure is frozen at every temperature. Anharmonicity, the long free paths of sound waves, any electrons' heat and a film's interfaces are left out.", "known_error": "It usually reads low, and it failed its check on films. For about 55 bulk oxide glasses at room temperature, it gave a median 0.8 of the measured value, and 0.65 to 1.1 for eight in ten. About a quarter of those were measured as diffusivities, which we multiplied by our own heat capacities. For 19 oxide and nitride films the median was 0.8 too, but that range was 0.5 to 1.6, and it predicted the changes between one laboratory's films no better than assuming none. In–Zn and In–Ga–Zn oxides read 0.45 to 0.75, and no oxide of Hf or Zr could be checked. Other temperatures are nearly unchecked, and the cold values can be much lower still, as Si₃N₄'s was at 100 K.", "at_300_k_w_per_m_k": 0.611, "along_x_y_and_z_at_300_k_w_per_m_k": [0.509, 0.721, 0.602], "by_temperature_w_per_m_k": {"100 K": 0.318, "150 K": 0.427, "200 K": 0.506, "250 K": 0.565, "300 K": 0.611, "400 K": 0.675, "500 K": 0.717, "600 K": 0.744}}, "dielectric_response": {"method": "Perturbation theory in r²SCAN+rVV10 by our DFT code, on a shifted 2×2×2 mesh, with the ions' part from the harmonic modes at Γ. One soft mode can dominate that part in a cell.", "known_error": "These weren't themselves checked against measurements. In 356 oxide cells both constants were a median 2% above those of a method in VASP, whose static constant erred by about 25% against measured oxides. That one was 1.6 to 1.8 times too high for five of nine films with much La or Zr, and only 0.4 to 0.6 of the four highest measured constants, those of Nb₂O₅, SrTa₂O₆, LaLuO₃ and a bismuth borate.", "electronic_dielectric_constant": 2.49, "static_dielectric_constant": 7.23, "mean_born_charges_e": {"Ba": 2.6, "O": -1.7, "Si": 3.11}}, "run_times": ["r²SCAN+rVV10 relaxation, perturbation theory with a field and Allen–Feldman sums in our DFT code (99 atoms): 436 s on 16 vCPUs (AMD EPYC)."]}